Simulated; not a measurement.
{"formula": "CaCrF6", "space_group": "R-3", "property": "lattice thermal conductivity", "of": {"temperature_K": 300}, "method": {"name": "the phonons' Boltzmann equation with three-phonon, four-phonon and isotope scattering but none by spins, and wave-like tunnelling between branches, on forces from r²SCAN+U", "program": "The DFT code, phono3py 4.13 and FourPhonon 1.3, with our own scripts for the force constants", "known_error": "Our test against measurement left out runs that failed such a check."}, "notes": ["Those differ slightly, which adds to the error of any difference between the runs, and can by itself fail a check.", "The forces are those of the ferromagnetic state that was calculated, at 0 K. Heat that the spins carry is left out, and so is their scattering of phonons. That scattering would lower the lattice's part, above all where the spins are disordered. In our test at 300 K, MnF₂, MnO and MnTe, and NiO and Fe₂O₃ with a U, came out at 0.7 to 1.4 times their measured conductivities, but Cr₂O₃ at 3.4 times.", "Wavevectors q are in the reciprocal axes of the conventional cell.", "The remaining notes are on the crystal's structure and ground state.", "In our tests on five chlorides and bromides, the gap in r²SCAN with a U was up to 1.5 eV too narrow. We have tested no fluoride, whose gap may be several eV too narrow.", "r²SCAN+U can choose the wrong magnetic order, or give one to a crystal that really has none."], "caution": "Some of these results are doubtful; see the notes after them.", "structure": {"cell": {"a": 5.273, "c": 14.243}, "sites": [["Ca", "3a", 0, 0, 0], ["Cr", "3b", 0, 0, 0.5], ["F", "18f", -0.019, 0.2718, 0.4255]], "relaxed_in": "r²SCAN+U (U = 1 eV on Cr)", "starting_structure": "a measured one from the Crystallography Open Database"}, "values": {"conductivity_W_per_m_K": null}, "ground_state": {"method": "r²SCAN+U", "program": "dft", "energy_above_hull_meV_per_atom": 0, "magnetic_order": "ferromagnetic", "kind_of_order_is_decided_in_this_method": false}, "notes_on_the_results": {"notes": ["The conductivity isn't settled, since the fitted force constants miss the cubic forces by 25.0%, where the limit is 25%. That is a failure of the fit, which in a magnet or a metal can come of the electrons changing their state as the atoms move.", "Its phonons' widths are on average 8.1% of their frequencies, where we trust this perturbation theory only up to 8%. Without four-phonon scattering, whose calculated rates are unsure once they are so high, the mean width would be 5.1%. The solution itself came to 1.40 W/(m K), as a mean over directions. That and the figures below may be far off, and count as no values. In our tests, crystals that were too anharmonic mostly came out at 0.4 to 0.9 times their measured conductivities, but CuI at 4 times. The force constants were fitted to the forces in 170 randomly displaced supercells, with Born charges found by perturbation theory with PBEsol+U, on the crystal as relaxed in that, with a U of 2.8 eV on Cr.", "By direction, the solution came to 1.19 W/(m K) in the plane of a and b, and 1.81 along c.", "The heat capacity is 2.40 MJ/(m³ K). In displacements as large as classical thermal motion's, the cubic forces are 20% of the harmonic ones. The strongest bonds set that figure, which says little of a loosely held atom. Over all the modes, most of which carry little heat, the phonons' widths are on average 8.1% of their frequencies, and would be 5.1% without four-phonon scattering. Four-phonon collisions make 32% of the scattering of those that carry the heat.", "Half of the heat is carried by phonons below 46 cm⁻¹, and nine tenths below 333, in a spectrum that reaches 701 and whose widest gap runs from 481 to 568. Half is carried by free paths of over 3.5 nm, in modes that hold 1.8% of the heat capacity. Half is carried by phonons that are faster than 2.3 km/s, and half by those that live longer than 1.7 ps. These medians follow whichever modes still carry the heat, so more scattering can raise them.", "By frequency, in steps of 50 cm⁻¹ from zero, the shares of the heat are 55, 10, 6, 9, 4, 3, 5, 1 and 2%, with 5% above 450. By branch, counted from the lowest at each wavevector, the first 6 carry 26, 27, 11, 1, 3 and 3%, and the other 18 together 29%.", "These are the 8 modes with the largest shares of the heat on this mesh of 1,089 wavevectors, each with its number of equivalent wavevectors, its frequency, speed and lifetime, and their joint share: branch 2 at q = (1/11, 0, 0), ×6, 18 cm⁻¹, 3.7 km/s, 9.8 ps, 4.6%; branch 1 at q = (0, 1/11, 1/3), ×6, 18 cm⁻¹, 2.6 km/s, 16 ps, 3.7%; branch 3 at q = (1/11, 0, 0), ×6, 26 cm⁻¹, 4.3 km/s, 5.7 ps, 3.6%; branch 2 at q = (0, 1/11, 1/3), ×6, 26 cm⁻¹, 3.7 km/s, 7.4 ps, 3.5%; branch 1 at q = (1/11, 0, 0), ×6, 10 cm⁻¹, 2.6 km/s, 9.4 ps, 2.2%; branch 2 at q = (1/11, 0, 1/3), ×6, 35 cm⁻¹, 4.1 km/s, 2.8 ps, 1.6%; branch 3 at q = (0, 0, 1/3), ×2, 32 cm⁻¹, 4.0 km/s, 5.9 ps, 1.5%; branch 1 at q = (1/11, 0, 1/3), ×6, 18 cm⁻¹, 1.9 km/s, 12 ps, 1.5%. The modes nearest Γ also stand for the longer waves that the mesh misses, so their shares, and those of the lowest frequencies, depend on the mesh. The four-phonon rates are sampled at random, so the lifetime and share of a mode that is scattered mostly that way can be far off.", "It would be 41% higher without four-phonon scattering, the same with one isotope of each element, and the same by relaxation times. Tunnelling between modes gives 33% of it, or 0.46 W/(m K), which is left out of the shares of the heat above. Our own correction for the longest sound waves, which phono3py's mesh samples poorly, gives 7% of the conductivity. In grains of 100 nm, whose walls scatter every phonon, it is 1.31 W/(m K), or 94% as much. Of the heat in those grains, tunnelling aside, half is carried below 49 cm⁻¹ and nine tenths below 345, and the lowest three branches carry 60%. With the bulk crystal's tunnelling, the conductivity within such a grain is 1.14 W/(m K) along a, 1.14 along b and 1.66 along c. Tunnelling isn't calculated again for the mean values without four-phonon scattering, with one isotope of each element and in grains, but is held at 0.46 W/(m K).", "By the fitted force constants, the lowest optical mode at Γ is 101 cm⁻¹, with 100% of its kinetic energy on F; and the lowest mode of the waves that double the cell, at q = (0, 1/2, 1), is 34 cm⁻¹, moving the atoms mostly perpendicular to c, with 52% of its kinetic energy on F, 27% on Cr and 21% on Ca. Under 40 cm⁻¹ the fit can be off by tens of cm⁻¹, and can hide a weak instability.", "At 300 K its phonons are strongly damped. Heat then also shifts their frequencies, which is left out, and can change the value by a third or more.", "A separate calculation of its harmonic spectrum, by frozen waves, found no imaginary mode at its own wavevectors.", "The remaining notes are on the crystal's structure and ground state.", "The magnetic order is undecided, since the lowest states are too close to rank with confidence.", "The gap depends on the order: in r²SCAN+U and on the same k-points, another state, with opposed spins and no net moment, has a gap that is 0.10 eV wider."]}, "run_times": {"this_property": ["Drawing of randomly displaced supercells: 1 s on 4 vCPUs (Intel Xeon).", "r²SCAN+U single point, 169 runs (spin-polarised): from 16 s (24 atoms, 24 k-points) to 2.8 min (40 atoms, 20 k-points) on 16 vCPUs (AMD EPYC), summing to 2.4 h.", "r²SCAN+U single point, 5 runs (spin-polarised): from 1.9 min (40 atoms, 12 k-points) to 12 min (40 atoms, 16 k-points) on 16 vCPUs (AMD EPYC), summing to 27 min.", "PBEsol+U single point, 5 runs (8 atoms, spin-polarised): from 6 s (98 k-points) to 12 s (7×7×7 k-mesh) on 4 vCPUs (AMD EPYC), summing to 38 s.", "PBEsol+U search for the lowest filling of the orbitals, 2 runs (8 atoms, 25 k-points, spin-polarised, light settings): 3 to 10 s each on 4 vCPUs (AMD EPYC).", "PBEsol+U relaxation (8 atoms, 98 k-points, spin-polarised, 8 steps): 13 s on 4 vCPUs (AMD EPYC).", "PBEsol+U single point with band energies, 2 runs (8 atoms, 7×7×7 k-mesh, spin-polarised): 14 s (bands at 63 k-points) and 16 s (bands at 90 k-points) on 4 vCPUs (AMD EPYC).", "PBEsol+U DFPT permittivity and Born charges with their ground state (8 atoms, 6×6×6 k-mesh, 6×6×6 k-mesh for the field's response in a reduced basis, 800-point k-mesh for the sum of the electric susceptibility, spin-polarised): 92 s on 16 vCPUs (AMD EPYC).", "phono3py and FourPhonon, phonon Boltzmann transport with three-phonon scattering and randomly sampled four-phonon processes, after a fit of force constants to given forces (8 atoms, 1,089 three-phonon q-points): 3.7 min on 16 vCPUs (AMD EPYC).", "Together these used 46 vCPU-hours."]}}